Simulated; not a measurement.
{"formula": "PbS2", "space_group": "Pnnm", "property": "effective masses", "method": {"name": "r²SCAN+rVV10 without spin–orbit coupling or phonons, as the bare bands' conductivity masses, averaged over each edge's carriers at 300 K", "program": "The DFT code and BoltzTraP2 26.3.1", "known_error": "Without spin–orbit coupling, masses in compounds of Tl, Pb, Bi, Po or At can be far off, and in our tests on two lead chalcogenides were about four times the measured ones or more."}, "notes": ["A carrier's mass is the harmonic mean over directions.", "The distance to the next band is the least at one k-point, among the states within 0.1 eV of the edge.", "Spin–orbit coupling on its heavy atoms can change the masses markedly.", "Coordinates of k are in the reciprocal axes of the conventional cell.", "The remaining notes are on the crystal's structure and ground state.", "With spin–orbit coupling a gap in r²SCAN+rVV10 is usually too narrow, so it needn't be nearer the real one than the gap without."], "caution": "The crystal's structure or ground state is in some doubt; see the notes after the results.", "values": {"electron_mass_mₑ": 0.61, "electron_masses_by_direction_mₑ": {"along c": 0.49, "along b": 0.68, "along a": 0.69}, "electron_density_of_states_mass_mₑ": 1.0, "effective_density_of_conduction_states_at_300_K_per_cm3": 2.5e+19, "conduction_bottom_at": "near k = (0.44, 0, 0)", "distance_to_the_next_conduction_band_eV": 0.0, "hole_mass_mₑ": 0.53, "hole_masses_by_direction_mₑ": {"along b": 0.23, "along c": 1.5, "along a": 1.7}, "hole_density_of_states_mass_mₑ": 0.92, "effective_density_of_valence_states_at_300_K_per_cm3": 2.2e+19, "valence_top_at": "Γ", "distance_to_the_next_valence_band_eV": 0.87}, "structure": {"cell": {"a": 5.369, "b": 7.07, "c": 4.348}, "sites": [["Pb", "2a", 0, 0, 0], ["S", "4g", 0.1446, 0.4023, 0]], "relaxed_in": "r²SCAN+rVV10", "starting_structure": "a calculated one from the Open Quantum Materials Database"}, "ground_state": {"method": "r²SCAN+rVV10", "program": "dft", "energy_above_hull_meV_per_atom": 109, "magnetic_order": "none"}, "notes_on_the_results": {"notes": ["The remaining notes are on the crystal's structure and ground state.", "Another structure of this formula, one from the Materials Project in space group I4/mcm, lies 82 meV per atom below the crystal.", "Spin–orbit coupling narrows the gap in r²SCAN+rVV10 little, if at all. In our tests on such compounds of Pb, Bi or Po, that gap was typically 20 to 30% narrower than HSE06's, which may itself be too wide."]}, "run_times": {"this_property": ["r²SCAN+rVV10 single point with band energies, 2 runs (6 atoms, 120 k-points): 7 s (bands at 1 k-point) and 9 s (bands at 69 k-points) on 4 vCPUs (AMD EPYC).", "r²SCAN+rVV10 single point with band energies, 5 runs (6 atoms, 120 k-points): from 6 s to 8 s (both of those: bands at 320 k-points) on 16 vCPUs (AMD EPYC), summing to 38 s.", "BoltzTraP2, band interpolation and Boltzmann transport (6 atoms, 4 bands, 792 irreducible k-points): 32 s on 4 vCPUs (AMD EPYC).", "Together these used 13 vCPU-minutes."]}}